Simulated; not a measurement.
{"formula": "NiCoRhO4", "space_group": "P4_122", "property": "plasma frequency and Fermi velocity", "method": {"name": "r²SCAN+U (U = 2.4 eV on Ni and 2.3 eV on Co)", "program": "The DFT code and BoltzTraP2 26.3.1", "known_error": "In our tests on 28 metals, its plasma frequencies missed the measured ones by 13% in the median and were mostly too high, most of all in the magnets Fe and FeSn, at 1.7 and 2.6 times the measured."}, "notes": ["BoltzTraP2 interpolated the bands from 468 irreducible k-points. The sums over the Fermi surface are at 300 K, without spin–orbit coupling. The plasma frequency is Drude's, unscreened. All electrons are taken to have one mean free path λ, which isn't calculated. Correlations that make electrons heavier are left out.", "These figures depend on the U, and this method can leave a real Mott insulator metallic.", "These are the figures of the magnetic order that is given, and can change much with that order.", "The remaining notes are on the crystal's structure and ground state.", "r²SCAN+U can choose the wrong magnetic order, or give one to a crystal that really has none."], "caution": "The crystal's structure or ground state is in some doubt; see the notes after the results.", "structure": {"cell": {"a": 5.929, "c": 8.461}, "sites": [["Ni", "4a", 0, 0.2441, 0], ["Co", "4c", 0.2502, 0.2502, 0.375], ["Rh", "4b", 0.5, 0.2436, 0], ["O", "8d", 0.015, 0.2554, 0.7603], ["O", "8d", 0.2549, 0.4802, 0.9887]], "relaxed_in": "r²SCAN+U (U = 2.4 eV on Ni and 2.3 eV on Co)", "starting_structure": "a calculated one from the Open Quantum Materials Database"}, "values": {"plasma_frequency_eV": 0.83, "rms_fermi_velocity_1e5_m_per_s": 0.86, "resistivity_times_mean_free_path_1e-16_ohm_m2": 64.2, "lowest_plasma_frequency_eV": 0.76, "highest_plasma_frequency_eV": 0.96, "resistivity_times_mean_free_path_along_best_axis_1e-16_ohm_m2": 49.5, "resistivity_times_mean_free_path_along_worst_axis_1e-16_ohm_m2": 75.3, "spin_polarisation_of_current_percent": -100}, "ground_state": {"method": "r²SCAN+U", "program": "dft", "energy_above_hull_meV_per_atom": 25, "magnetic_order": "ferrimagnetic", "kind_of_order_is_decided_in_this_method": false}, "notes_on_the_results": {"notes": ["The plasma frequency is 0.76 eV in the ab plane and 0.96 along c, with a root mean square of 0.83.", "The resistivity times λ is 75.3 × 10⁻¹⁶ Ω m² in the ab plane and 49.5 along c, with a harmonic mean of 64.2.", "The mean plasma frequency is 0.01 eV for the majority spin and 0.83 eV for the minority spin, which add in squares. In these sums the two spins have 0.00 and 0.38 states per eV and atom. With one relaxation time, the current's spin polarisation is 100%, in favour of the minority spin.", "The remaining notes are on the crystal's structure and ground state.", "The magnetic order is undecided, since the lowest states are too close to rank with confidence.", "The ground state's Fermi level lies about 0.4 eV below a gap of about 1.6 eV, with 4 holes between them for every 28 atoms.", "The crystal comes out as a metal with its U, which suits insulators: a U favours moments, and an order of charges or orbitals that would open a gap can be missed.", "The ground state leaves out spin–orbit coupling, which is strong on Rh, and can change or remove the moments, and with them the order and any gap."]}, "run_times": {"this_property": ["r²SCAN+U single point with band energies, 11 runs (28 atoms, 294 k-points, spin-polarised): from 83 s (bands at 39 k-points) to 6.5 min (bands at 234 k-points) on 16 vCPUs (Intel Xeon), summing to 41 min.", "BoltzTraP2, band interpolation and Boltzmann transport, 4 runs (28 atoms, 16 bands): from 4 s (39 irreducible k-points) to 5 s (468 irreducible k-points) on 4 vCPUs (AMD EPYC), summing to 17 s.", "Together these used 11 vCPU-hours."]}}